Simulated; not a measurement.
{"formula": "CsLiCoBr4", "space_group": "P2_1/m", "property": "magnetic ground state among collinear orders", "method": {"name": "r²SCAN+U+rVV10 (U = 2.3 eV on Co)", "program": "dft", "known_error": "On oxides and halides with a U in our tests, it told rightly whether a magnet has a net moment or is an antiferromagnet in 158 of 184, missed measured ordered moments by 0.3 μB on average, and gave an order to 10 of 11 that really have none. Its competing phases and elements may have used any of our builds. Put on one zero, their energies agreed within 0.13 meV per atom in nine of ten, but about one magnetic run in fifty ended in another state."}, "notes": ["The moments are spins alone, and a site's is that within a sphere whose radius is about 0.4 of its atom's shortest bond.", "A label such as Br1 counts that element's sites, in the structure's order.", "In our tests on five chlorides and bromides, the gap in r²SCAN with a U was up to 1.5 eV too narrow."], "caution": "Some of these results are doubtful; see the notes after them.", "values": {"magnetic_order": "antiferromagnetic", "kind_of_order_is_decided_in_this_method": true, "net_moment_μB_per_formula_unit": 0.0, "site_moments_μB": {"Co": [2.58, -2.58], "Br1": [0.04, -0.04], "Br2": [0.04, -0.04], "Br3": [0.04, -0.04]}, "list_of_orders": [{"order": "the ground state's order (spins opposed in half of the Co–Co pairs at 5.90 Å, none at 6.18 Å and half at 6.73 Å)", "energy_meV_per_magnetic_atom": -1.0}, {"order": "spins opposed in half of the Co–Co pairs at 5.90 Å, all at 6.18 Å and half at 6.73 Å", "energy_meV_per_magnetic_atom": -0.9}, {"order": "spins opposed in all of the Co–Co pairs at 5.90 Å, all at 6.18 Å and all at 6.73 Å", "energy_meV_per_magnetic_atom": -0.7}, {"order": "spins opposed in none of the Co–Co pairs at 5.90 Å, none at 6.18 Å and all at 6.73 Å", "energy_meV_per_magnetic_atom": -0.6}, {"order": "parallel spins", "energy_meV_per_magnetic_atom": 0}]}, "structure": {"cell": {"a": 6.184, "b": 7.445, "c": 9.725, "beta": 106.35}, "sites": [["Cs", "2e", 0.2255, 0.25, 0.396], ["Li", "2e", 0.6224, 0.25, 1.0004], ["Co", "2e", 0.1279, 0.25, 0.8005], ["Br", "2e", 0.0331, 0.25, 1.0216], ["Br", "2e", 0.8105, 0.25, 0.5921], ["Br", "4f", 0.3811, 0.0015, 0.7963]], "relaxed_in": "r²SCAN+U+rVV10 (U = 2.3 eV on Co)", "starting_structure": "a calculated one from the Alexandria database"}, "ground_state": {"method": "r²SCAN+U+rVV10", "program": "dft", "energy_above_hull_meV_per_atom": 43}, "notes_on_the_results": {"notes": ["By their coarse meshes of k-points, the list's energies can be several meV off.", "Spins are opposed in half of the Co–Co pairs at 5.90 Å and in none at 6.18 Å. The spins form alternating (011) layers, 5.8 Å apart.", "This is the lowest state found from 11 collinear starts. The list's distances and energies, per Co, are from rougher runs with fewer k-points, on the structure relaxed from parallel spins. With the full k-points, and relaxed only where that promised a gain, this state lies 0.9 meV per Co below parallel spins. Relaxing this order promised next to no gain, so its structure is the one to which the parallel start relaxed. The list leaves out further states, from −0.6 up.", "The electrons with a U may settle in several states, and this is the lowest that a search found in this cell."]}}